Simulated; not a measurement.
{"formula": "Pd6Zn2Bi", "space_group": "C2/m", "property": "optical response and colour of a metal", "method": {"name": "r²SCAN", "program": "dft", "known_error": "In our tests on 21 metals, its reflectance near 633 nm missed the measured one by 4 percentage points in the median, but by 19 to 28 in copper, TiN and AuAl₂, and in an earlier test by 38 in VN."}, "notes": ["The spectrum is that of independent particles, without local fields or spin–orbit coupling. The free electrons' damping isn't calculated, but taken as 0.1 eV. The transitions between bands are smeared by 0.1 eV, and their lifetimes, which would smooth peaks and dips, are left out.", "A reflectance is a flat surface's at normal incidence, and the colour is that of its mirror reflection in daylight. They and ε are means over polarisations. The film is free-standing and has that mean ε, and the sunlight is AM1.5G. The sphere is far smaller than the wavelength, and a value for a range is a mean over photon energy.", "The lowest plasmon is taken as the first energy at which ε₁ rises through zero with an ε₂ under 2, or under 5 if that zero is sharp."], "structure": {"cell": {"a": 8.808, "b": 3.764, "c": 8.921, "beta": 101.73}, "sites": [["Pd", "4i", 0.0199, 0, 0.3192], ["Pd", "4i", 0.315, 0, 0.1264], ["Pd", "4i", 0.3464, 0, 0.4495], ["Zn", "4i", 0.2902, 0, 0.7218], ["Bi", "2a", 0, 0, 0]], "relaxed_in": "r²SCAN", "starting_structure": "a calculated one from the Alexandria database"}, "values": {"unscreened_plasma_energy_of_free_electrons_eV": 4.26, "least_unscreened_plasma_energy_over_polarisations_eV": 3.64, "polarisation_of_plasmon_and_onset": "in the direction in which the crystal conducts best", "lowest_plasmon_eV": null, "interband_onset_eV": null, "reflectance_percent": {"450 nm": 55, "550 nm": 61, "633 nm": 66, "650 nm": 66}, "permittivity_at_633_nm": {"ε1": -11, "ε2": 20}, "interband_ε2": {"0.5 eV": 80, "0.75 eV": 59, "1 eV": 42, "1.25 eV": 34, "1.5 eV": 30, "2 eV": 19, "3 eV": 10, "5 eV": 6.9}, "plasmonic_quality_−ε1/ε2_at_633_nm": 0.52, "colour_CIELAB": {"L*": 83, "a*": 1, "b*": 6, "C*": 6}, "sunlight_absorbed_by_an_opaque_piece_percent": 35, "daylight_through_a_10_nm_film_percent": 25, "width_of_hyperbolic_range_eV": 0.0, "absorption_of_a_small_sphere_in_water_um2_per_um3": {"400 to 700 nm": 19, "700 to 1350 nm": 4.3}, "mean_interband_ε2_from_800_to_2500_nm": 46}, "ground_state": {"method": "r²SCAN", "program": "dft", "energy_above_hull_meV_per_atom": 94, "magnetic_order": "none"}, "notes_on_the_results": {"notes": ["The free electrons' plasma energy is 4.26 eV (4.9 at 8° from a, 4.2 nearly perpendicular to the ab plane and 3.6 along b). The plasmon is given for light polarised in the direction in which the crystal conducts best. That polarisation's ε₁ first rises through zero at 9.42 eV, but with an ε₂ of 2.3 that is too damped to count as a plasmon. With such a loss a zero counts only if its width is under a fifth of its energy, and this one's width is 4.50 eV. That polarisation has no plasmon up to 24 eV.", "For light polarised in the direction in which the crystal conducts best, the ε₂ of the transitions between bands is already over 1 at 0.3 eV, the lowest energy that is looked at, so no onset is given.", "At 633 nm, depending on the polarisation, the reflectance runs from 65 to 67%, a contrast of 2 points.", "The absorption of a small sphere of it in water has no strong, clear peak between 0.5 and 5 eV, but rises to 70 μm² per μm³ by 5 eV. The sphere's plasmon needs ε₁ near −3.5 and a small ε₂."]}, "run_times": {"this_property": ["r²SCAN single point with independent-particle optics (9 atoms, 480 k-points, 240-point k-mesh for the optics, 149 bands, k·p interpolation between the k-points): 87 s on 16 vCPUs (Intel Xeon)."]}}